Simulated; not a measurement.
{"formula": "BaAgScTe3", "space_group": "Cmcm", "property": "relaxed structure and formation energy", "method": {"name": "r²SCAN+rVV10", "program": "dft"}, "notes": ["A learned potential took the relaxation's first steps, and DFT finished it. No distortion of lower symmetry was looked for, except any that an order of spins or orbitals brings, so the crystal may be unstable against one.", "The values with spin–orbit coupling rest on a further run, with no atom moved. All the others leave it out.", "The hull is built from a list of measured and predicted phases of these elements, in the same method. Most of those were relaxed by a learned potential and then loosely by DFT, which in a few left the potential's cell as it was.", "In our tests the cohesive energies of 22 transition metals missed by 0.4 eV per atom on average, and a compound carries its elements' errors in proportion.", "A label such as Te1 counts that element's sites, in the structure's order.", "r²SCAN+rVV10 puts Cu's and Ag's filled d levels too high, so such a compound's gap is typically 0.6 to 1.1 eV too narrow, and can close.", "With spin–orbit coupling a gap in r²SCAN+rVV10 is usually too narrow, so it needn't be nearer the real one than the gap without."], "caution": "Some of these results are doubtful; see the notes after them.", "values": {"formation_energy_eV_per_atom": -1.35, "energy_above_hull_meV_per_atom": 21, "cohesive_energy_eV_per_atom": 4.2, "band_gap_eV": 0.64, "gap_is_direct": false, "least_direct_gap_eV": 0.87, "density_g_per_cm3": 6.15, "volume_Å3_per_atom": 30.3, "magnetic_order": "none", "formation_energy_with_spin_orbit_eV_per_atom": -1.342, "band_gap_with_spin_orbit_eV": 0.42, "least_direct_gap_with_spin_orbit_eV": 0.65, "dimensions_of_bonding": 3, "is_polar": false, "nearest_neighbours_Å": {"Ag–Te": 2.75, "Sc–Te": 3.01, "Ba–Te": 3.46}, "neighbours": {"Ag": "4 Te (2 at 2.75 and 2 at 2.76 Å) [AgTe₄ tetrahedron, angles 106 to 115°]", "Ba": "8 Te (2 at 3.46, 4 at 3.58 and 2 at 3.73 Å)", "Sc": "6 Te at 3.01 Å [ScTe₆ octahedron, angles 84 to 96°]", "Te1": "2 Ag at 2.76 Å, 2 Sc at 3.01 Å and 2 Ba at 3.46 Å", "Te2": "1 Ag at 2.75 Å, 2 Sc at 3.01 Å and 3 Ba (2 at 3.58 and 1 at 3.73 Å)"}, "shortest_distances_of_other_pairs_Å": {"Ag–Sc": 3.59, "Ag–Ba": 3.78}, "lowest_mixture_of_other_formulas": [{"formula": "BaSc2Te4", "space_group": "Pnma", "share_of_atoms": 0.583, "formation_energy_eV_per_atom": -1.666, "structure_is_from": "the Materials Project"}, {"formula": "BaAg2Te2", "space_group": "Pnma", "share_of_atoms": 0.417, "formation_energy_eV_per_atom": -0.917, "structure_is_from": "the Materials Project"}], "energy_above_that_mixture_meV_per_atom": 4}, "structure": {"cell": {"a": 4.415, "b": 14.772, "c": 11.149}, "sites": [["Ag", "4c", 0, 0.4648, 0.25], ["Ba", "4c", 0, 0.7575, 0.25], ["Sc", "4a", 0, 0, 0], ["Te", "4c", 0, 0.0768, 0.25], ["Te", "8f", 0, 0.3653, 0.0419]], "relaxed_in": "r²SCAN+rVV10", "before_relaxation": {"source": "a calculated one, made by putting other elements into a structure from the Materials Project or the Crystallography Open Database and relaxing it with the learned potential PET-OMat", "space_group": "Cmcm", "cell": {"a": 4.455, "b": 14.973, "c": 11.245}, "sites": [["Ag", "4c", 0, 0.4666, 0.25], ["Ba", "4c", 0, 0.7594, 0.25], ["Sc", "4a", 0, 0, 0], ["Te", "4c", 0, 0.0777, 0.25], ["Te", "8f", 0, 0.3668, 0.0426]]}}, "notes_on_the_results": {"notes": ["With a gap as narrow as this crystal's, r²SCAN+rVV10 can put the wrong valley lowest, as it does in Ge.", "Through its 4 Te, Ag shares edges with 3 Ba and 4 Sc, and corners with 2 Ag (Ag–Te–Ag 106°) and 4 Ba. Through its 8 Te, Ba shares faces with 2 Ba, edges with 3 Ag, 4 Ba and 6 Sc, and corners with 4 Ag and 4 Sc. Through its 6 Te, Sc shares edges with 4 Ag, 6 Ba and 2 Sc, and corners with 4 Ba and 2 Sc (Sc–Te–Sc 136°).", "The formation energy is relative to fcc Ag, bcc Ba, hcp Sc (ferromagnetic in r²SCAN+rVV10, unlike the real metal; the moments lower that metal by about 40 meV per Sc atom) and trigonal Te.", "The crystal lies 21 meV per atom above another structure of this formula, one from OQMD in space group Pnma. That structure has a formation energy of −1.371 eV per atom and 30.7 Å³ per atom, and is listed with 24 atoms in its primitive cell. On its own mesh of k-points, that structure's gap is 0.7 eV in r²SCAN+rVV10 (a full calculation, which looks between those k-points, may find it up to 1 eV narrower, or closed).", "No moments survive from a start with parallel spins.", "The band gap is indirect, from Γ to the zone-boundary point k = (0, 1, 0). The least direct gap lies at Γ. Here k is in the reciprocal axes of the conventional cell."], "on_the_method": {"known_error": "On compounds with a large volume per atom in our tests, it missed measured formation enthalpies by 0.06 eV per atom and volumes by 1.7% on average. Its competing phases and elements may have used any of our builds. Put on one zero, their energies agreed within 0.13 meV per atom in nine of ten, but about one magnetic run in fifty ended in another state."}}, "run_times": {"relaxation_and_ground_state": ["r²SCAN+rVV10 single point, 3 runs (12 atoms): from 11 s (48 k-points) to 23 s (120 k-points) on 4 vCPUs (AMD EPYC), summing to 55 s.", "r²SCAN+rVV10 single point (12 atoms, 160 k-points): 10 s on 16 vCPUs (AMD EPYC).", "r²SCAN+rVV10 relaxation (12 atoms, 81 k-points, 6 steps): 12 s on 16 vCPUs (AMD EPYC).", "r²SCAN+rVV10 single point with band energies (12 atoms, 80 k-points, bands at 71 k-points): 17 s on 16 vCPUs (AMD EPYC).", "r²SCAN+rVV10 single point with band energies (12 atoms, 80 k-points, bands at 15 k-points): 25 s on 4 vCPUs (AMD EPYC).", "r²SCAN+rVV10+SOC single point with band energies, 2 runs (12 atoms, 48 k-points): 16 s (bands at 10 k-points) and 23 s (with a search for the band edges over many further k-points) on 16 vCPUs (AMD EPYC).", "Together these used 26 vCPU-minutes."]}}